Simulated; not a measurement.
{"formula": "Sr6Mn5O15", "space_group": "R32", "property": "infrared spectrum", "method": {"name": "r²SCAN+U (U = 1.7 eV on Mn), from the harmonic vibrations at Γ and the Born charges, with those charges from Berry phases, and with the electronic permittivity in HSE06", "program": "dft", "known_error": "In our tests of r²SCAN on 200 measured infrared and Raman lines of 41 crystals, half of the frequencies were within 1.6% and nine in ten within 7%, soft ones worst, but no intensity was compared with a measurement; none of those tests was on a magnet."}, "notes": ["In our tests HSE06's electronic permittivity was 5% below the measured one in MnO, and 7 to 25% below PBEsol+U's in four oxides.", "By symmetry, the optical modes are 11A1, seen in Raman spectra alone; 14A2, seen in infrared spectra alone; and 25E, seen in both Raman and infrared spectra.", "Only a few kinds of bond are examined in naming a mode's motion, so it may also stretch others.", "The lines are at their harmonic, transverse frequencies. Stability away from Γ wasn't calculated. Intensities are areas, averaged over directions and for a mole of the formula as it's written. A relative one has the largest as 100, and is null where symmetry forbids the line. Brackets give the direction of the field that is absorbed. Only the main shares of the kinetic energy are given.", "The remaining notes are on the crystal's structure and ground state.", "In our tests on oxides, the gap in r²SCAN with a U missed measured ones by 0.5 eV on average, and was about as often too wide as too narrow.", "r²SCAN+U can choose the wrong magnetic order, or give one to a crystal that really has none."], "caution": "Some of these results are doubtful; see the notes after them.", "structure": {"cell": {"a": 9.561, "c": 12.683}, "sites": [["Sr", "9d", 0.3546, 0, 0], ["Sr", "9e", 0.6679, 0, 0.5], ["Mn", "3a", 0, 0, 0], ["Mn", "6c", 0, 0, 0.2057], ["Mn", "6c", 0, 0, 0.4037], ["O", "9e", 0.1523, 0, 0.5], ["O", "18f", 0.0116, 0.1635, 0.1246], ["O", "18f", 0.0095, 0.8484, 0.6868]], "relaxed_in": "r²SCAN+U (U = 1.7 eV on Mn)", "starting_structure": "a guess, made by putting other elements into another crystal's structure, and relaxing or resizing it with learned potentials"}, "values": {"infrared_active_lines": 39, "strongest_line_cm-1": 332, "its_intensity_km_per_mol": 3005, "total_intensity_km_per_mol": 19134, "highest_polar_longitudinal_frequency_cm-1": 726, "lines": [{"frequency_cm-1": 76, "symmetry": "A2 (∥ c)", "relative_intensity": 1, "raman_active": false, "kinetic_energy": "O 62%, Sr 35%"}, {"frequency_cm-1": 80, "symmetry": "E (⊥ c)", "relative_intensity": 4, "raman_active": true, "kinetic_energy": "Sr 89%"}, {"frequency_cm-1": 97, "symmetry": "A1", "relative_intensity": null, "raman_active": true, "kinetic_energy": "Sr 86%"}, {"frequency_cm-1": 98, "symmetry": "E (⊥ c)", "relative_intensity": 3, "raman_active": true, "kinetic_energy": "Sr 94%"}, {"frequency_cm-1": 103, "symmetry": "A2 (∥ c)", "relative_intensity": 5, "raman_active": false, "kinetic_energy": "Sr 76%, O 17%"}, {"frequency_cm-1": 113, "symmetry": "E (⊥ c)", "relative_intensity": 8, "raman_active": true, "kinetic_energy": "Sr 76%"}, {"frequency_cm-1": 114, "symmetry": "A2 (∥ c)", "relative_intensity": 6, "raman_active": false, "kinetic_energy": "Sr 47%, O 36%, Mn 18%"}, {"frequency_cm-1": 128, "symmetry": "E (⊥ c)", "relative_intensity": 0, "raman_active": true, "kinetic_energy": "Sr 52%, Mn 37%"}, {"frequency_cm-1": 144, "symmetry": "E (⊥ c)", "relative_intensity": 11, "raman_active": true, "kinetic_energy": "Sr 86%"}, {"frequency_cm-1": 144, "symmetry": "A2 (∥ c)", "relative_intensity": 0, "raman_active": false, "kinetic_energy": "Sr 98%"}, {"frequency_cm-1": 149, "symmetry": "A1", "relative_intensity": null, "raman_active": true, "kinetic_energy": "O 54%, Sr 45%"}, {"frequency_cm-1": 162, "symmetry": "A2 (∥ c)", "relative_intensity": 2, "raman_active": false, "kinetic_energy": "Sr 84%"}, {"frequency_cm-1": 165, "symmetry": "E (⊥ c)", "relative_intensity": 0, "raman_active": true, "kinetic_energy": "O 51%, Mn 35%"}, {"frequency_cm-1": 172, "symmetry": "A1", "relative_intensity": null, "raman_active": true, "kinetic_energy": "Sr 65%, O 33%"}, {"frequency_cm-1": 180, "symmetry": "E (⊥ c)", "relative_intensity": 0, "raman_active": true, "kinetic_energy": "Sr 53%, O 29%, Mn 18%"}, {"frequency_cm-1": 184, "symmetry": "E (⊥ c)", "relative_intensity": 69, "raman_active": true, "kinetic_energy": "Sr 43%, Mn 31%, O 25%"}, {"frequency_cm-1": 203, "symmetry": "E (⊥ c)", "relative_intensity": 1, "raman_active": true, "kinetic_energy": "Mn 59%, O 33%"}, {"frequency_cm-1": 208, "symmetry": "A2 (∥ c)", "relative_intensity": 2, "raman_active": false, "kinetic_energy": "O 96%"}, {"frequency_cm-1": 210, "symmetry": "E (⊥ c)", "relative_intensity": 0, "raman_active": true, "kinetic_energy": "O 52%, Mn 27%, Sr 21%"}, {"frequency_cm-1": 238, "symmetry": "A2 (∥ c)", "relative_intensity": 24, "raman_active": false, "kinetic_energy": "Mn 64%, O 32%"}, {"frequency_cm-1": 248, "symmetry": "A1", "relative_intensity": null, "raman_active": true, "kinetic_energy": "Mn 53%, O 44%"}, {"frequency_cm-1": 278, "symmetry": "E (⊥ c)", "relative_intensity": 0, "raman_active": true, "kinetic_energy": "O 85%"}, {"frequency_cm-1": 286, "symmetry": "A2 (∥ c)", "relative_intensity": 0, "raman_active": false, "kinetic_energy": "O 99%"}, {"frequency_cm-1": 287, "symmetry": "E (⊥ c)", "relative_intensity": 0, "raman_active": true, "kinetic_energy": "O 65%, Mn 31%"}, {"frequency_cm-1": 294, "symmetry": "A1", "relative_intensity": null, "raman_active": true, "kinetic_energy": "O 99%"}, {"frequency_cm-1": 332, "symmetry": "A2 (∥ c)", "relative_intensity": 100, "raman_active": false, "kinetic_energy": "O 53%, Mn 46%", "motion": "stretches Mn–O"}, {"frequency_cm-1": 337, "symmetry": "E (⊥ c)", "relative_intensity": 4, "raman_active": true, "kinetic_energy": "O 73%, Mn 25%", "motion": "stretches Mn–O"}, {"frequency_cm-1": 355, "symmetry": "E (⊥ c)", "relative_intensity": 0, "raman_active": true, "kinetic_energy": "O 79%, Mn 20%"}, {"frequency_cm-1": 371, "symmetry": "E (⊥ c)", "relative_intensity": 2, "raman_active": true, "kinetic_energy": "O 81%, Mn 18%"}, {"frequency_cm-1": 393, "symmetry": "E (⊥ c)", "relative_intensity": 0, "raman_active": true, "kinetic_energy": "O 91%", "motion": "stretches Mn–O"}, {"frequency_cm-1": 407, "symmetry": "A2 (∥ c)", "relative_intensity": 86, "raman_active": false, "kinetic_energy": "Mn 62%, O 37%"}, {"frequency_cm-1": 412, "symmetry": "E (⊥ c)", "relative_intensity": 2, "raman_active": true, "kinetic_energy": "O 84%"}, {"frequency_cm-1": 415, "symmetry": "A1", "relative_intensity": null, "raman_active": true, "kinetic_energy": "O 51%, Mn 49%"}, {"frequency_cm-1": 424, "symmetry": "E (⊥ c)", "relative_intensity": 3, "raman_active": true, "kinetic_energy": "O 83%, Mn 16%"}, {"frequency_cm-1": 440, "symmetry": "E (⊥ c)", "relative_intensity": 1, "raman_active": true, "kinetic_energy": "O 93%"}, {"frequency_cm-1": 452, "symmetry": "A2 (∥ c)", "relative_intensity": 37, "raman_active": false, "kinetic_energy": "O 80%, Mn 19%", "motion": "stretches Mn–O"}, {"frequency_cm-1": 467, "symmetry": "E (⊥ c)", "relative_intensity": 2, "raman_active": true, "kinetic_energy": "O 98%", "motion": "stretches Mn–O"}, {"frequency_cm-1": 478, "symmetry": "A1", "relative_intensity": null, "raman_active": true, "kinetic_energy": "O 80%, Mn 20%", "motion": "stretches Mn–O"}, {"frequency_cm-1": 490, "symmetry": "A1", "relative_intensity": null, "raman_active": true, "kinetic_energy": "O 61%, Mn 38%", "motion": "stretches Mn–O"}, {"frequency_cm-1": 534, "symmetry": "A2 (∥ c)", "relative_intensity": 49, "raman_active": false, "kinetic_energy": "O 69%, Mn 30%", "motion": "stretches Mn–O"}, {"frequency_cm-1": 556, "symmetry": "E (⊥ c)", "relative_intensity": 15, "raman_active": true, "kinetic_energy": "O 96%", "motion": "stretches Mn–O"}, {"frequency_cm-1": 566, "symmetry": "E (⊥ c)", "relative_intensity": 13, "raman_active": true, "kinetic_energy": "O 91%", "motion": "stretches Mn–O"}, {"frequency_cm-1": 605, "symmetry": "E (⊥ c)", "relative_intensity": 67, "raman_active": true, "kinetic_energy": "O 70%, Mn 30%", "motion": "stretches Mn–O"}, {"frequency_cm-1": 611, "symmetry": "E (⊥ c)", "relative_intensity": 91, "raman_active": true, "kinetic_energy": "O 78%, Mn 22%", "motion": "stretches Mn–O"}, {"frequency_cm-1": 622, "symmetry": "A2 (∥ c)", "relative_intensity": 0, "raman_active": false, "kinetic_energy": "O 100%", "motion": "stretches Mn–O"}, {"frequency_cm-1": 625, "symmetry": "A1", "relative_intensity": null, "raman_active": true, "kinetic_energy": "O 85%, Mn 15%", "motion": "stretches Mn–O"}, {"frequency_cm-1": 642, "symmetry": "E (⊥ c)", "relative_intensity": 11, "raman_active": true, "kinetic_energy": "O 84%, Mn 16%", "motion": "stretches Mn–O"}, {"frequency_cm-1": 669, "symmetry": "A1", "relative_intensity": null, "raman_active": true, "kinetic_energy": "O 88%", "motion": "stretches Mn–O"}, {"frequency_cm-1": 682, "symmetry": "A2 (∥ c)", "relative_intensity": 17, "raman_active": false, "kinetic_energy": "O 89%", "motion": "stretches Mn–O"}, {"frequency_cm-1": 703, "symmetry": "A1", "relative_intensity": null, "raman_active": true, "kinetic_energy": "O 91%", "motion": "stretches Mn–O"}]}, "ground_state": {"method": "r²SCAN+U", "program": "dft", "energy_above_hull_meV_per_atom": 17, "magnetic_order": "antiferromagnetic"}, "notes_on_the_results": {"notes": ["The second strongest line, at 611 cm⁻¹, is 91% as strong as the strongest, so a small error could make them change places.", "The Born charges, as means over directions and each element's atoms, are 2.73 for Sr, 3.16 for Mn and −2.15 for O. A line's dipole needn't follow from the mean Born charges, since their principal values run from 2.06 to 3.19 for Sr, from 1.18 to 5.89 for Mn and from −3.32 to −1.09 for O."]}, "run_times": {"this_property": ["r²SCAN+U finite-difference Γ-point phonons with their ground state (52 atoms, 3×3×3 k-mesh, spin-polarised): 16 min on 16 vCPUs (AMD EPYC).", "r²SCAN+U single point with Berry-phase polarisation, 27 runs (52 atoms, 3×3×3 k-mesh, spin-polarised): 22 s to 1.8 min each on 16 vCPUs, summing to 28 min.", "HSE06 single point (52 atoms, 2×2×2 k-mesh, spin-polarised): 75 s on 16 vCPUs (Intel Xeon).", "HSE06 DFPT permittivity and Born charges with their ground state (52 atoms, 2×2×2 k-mesh, further k-points of its own for the field's response, spin-polarised): 8.7 min on 32 vCPUs (Intel Xeon).", "Together these used 17 vCPU-hours."]}}